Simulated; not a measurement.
{"formula": "Cs2Co3S4", "space_group": "Ibam", "property": "magnetic ground state among collinear orders", "method": {"name": "r²SCAN", "program": "dft", "known_error": "On insulators without a U in our tests, it told rightly whether a magnet has a net moment or is an antiferromagnet in 124 of 135, missed measured ordered moments by 0.4 μB on average, and gave an order to 9 of 22 that really have none. Its competing phases and elements may have used one too. Put on one zero, their energies agreed within 0.13 meV per atom in nine of ten, but about one magnetic run in fifty ended in another state."}, "notes": ["The moments are spins alone, and a site's is that within a sphere whose radius is about 0.4 of its atom's shortest bond.", "A label such as Co1 counts that element's sites, in the structure's order.", "r²SCAN's large moments can open a gap in a chalcogenide or pnictide of Fe, Co or Ni that is really a metal, as FeSe is, though a real gap may also be over twice as wide."], "caution": "Some of these results are doubtful; see the notes after them.", "structure": {"cell": {"a": 5.679, "b": 11.233, "c": 13.86}, "sites": [["Cs", "8j", 0.2357, 0.3789, 0], ["Co", "4a", 0, 0, 0.25], ["Co", "8g", 0, 0.2656, 0.25], ["S", "16k", 0.2233, 0.133, 0.1616]], "relaxed_in": "r²SCAN", "starting_structure": "a measured one from the Crystallography Open Database"}, "values": {"magnetic_order": "antiferromagnetic", "kind_of_order_is_decided_in_this_method": true, "net_moment_μB_per_formula_unit": 0.0, "site_moments_μB": {"Co1": [2.26, -2.26], "Co2": [2.17, -2.17], "S": [0.04, -0.04]}, "list_of_orders": [{"order": "the ground state's order (spins opposed in all of the Co2–Co2 pairs at 2.85 Å, all of the Co1–Co2 pairs at 3.03 Å and all of the Co1–Co1 pairs at 6.99 Å)", "energy_meV_per_magnetic_atom": -138}, {"order": "spins opposed in all of the Co2–Co2 pairs at 2.85 Å, all of the Co1–Co2 pairs at 3.03 Å and none of the Co1–Co1 pairs at 6.99 Å", "energy_meV_per_magnetic_atom": -137}, {"order": "spins opposed in all of the Co2–Co2 pairs at 2.85 Å, half of the Co1–Co2 pairs at 3.03 Å and none of the Co1–Co1 pairs at 6.99 Å", "energy_meV_per_magnetic_atom": -133}, {"order": "parallel spins", "energy_meV_per_magnetic_atom": 0}]}, "ground_state": {"method": "r²SCAN", "program": "dft", "energy_above_hull_meV_per_atom": 0}, "notes_on_the_results": {"notes": ["By their coarse meshes of k-points, the list's energies can be several meV off.", "Learned potentials relaxed some other structures of this formula and put them higher, and DFT didn't calculate them, so one may still be lower.", "Spins are opposed in all of the Co2–Co2 pairs at 2.86 Å and in all of the Co1–Co2 pairs at 2.98 Å.", "This is the lowest state found from 25 collinear starts. The list's distances and energies, per Co, are from rougher runs with fewer k-points, on the structure relaxed from parallel spins. With the two compared states relaxed and with the full k-points, this state lies 152 meV per Co below parallel spins. The list leaves out further states, from −133 up.", "By our own fit to the orders' energies, the couplings compete. So a non-collinear order, which this search leaves out, is likely to be lower."]}}